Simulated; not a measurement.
{"title": "Selective deposition: Ru(EtCp)₂ [bis(ethylcyclopentadienyl)ruthenium] on a layer of the inhibitor SiMe₃(NMe₂) [(dimethylamino)trimethylsilane] on amorphous Al₂O₃ with 7.2 F per nm²", "layer": {"each_molecule_binds_by": "SiMe₃(NMe₂) → SiMe₃(NMe₂)*", "molecules_in_the_full_cell": 1, "molecules_per_nm2": 0.9, "note": "The layer is taken as given here, whether or not it would form and last at a process's temperature."}, "notation": "A star marks what is bound to the surface, and an inhibitor's group is written as its formula in square brackets.", "series": [{"series": "Selective deposition: Ru(EtCp)₂ [bis(ethylcyclopentadienyl)ruthenium] on a layer of SiMe₃(NMe₂) [(dimethylamino)trimethylsilane] on each surface", "what_changes": "the surface"}, {"series": "Selective deposition: each precursor on a layer of SiMe₃(NMe₂) [(dimethylamino)trimethylsilane] on amorphous Al₂O₃ with 7.2 F per nm²", "what_changes": "the precursor"}, {"series": "Selective deposition: Ru(EtCp)₂ [bis(ethylcyclopentadienyl)ruthenium] on a layer of each inhibitor on amorphous Al₂O₃ with 7.2 F per nm²", "what_changes": "the inhibitor"}], "method": {"slab": "The slab was cut from a glass that the learned potential PET-MAD-S 1.6 quenched from the melt, and that r²SCAN+rVV10 relaxed to zero stress. Its lower part is held, and carries three split water molecules. That potential placed the water, and annealed the slab, and r²SCAN+rVV10 then chose among several forms. The top's F atoms took the places of the hydroxyls from four split water molecules. Learned potentials proposed the layer's packing. For this record DFT relaxed all but the 52 held atoms of the slab's 125 (Al₃₆SiC₅H₂₁NO₅₃F₈), in a periodic cell of 10.36 by 10.70 Å at 90° (1.11 nm²) that is 30 Å high.", "dft": "Plane-wave PAW DFT in our DFT code, with a cutoff of 570 eV (around which the plane waves fade out), the Γ point alone, Gaussian smearing of 0.01 eV and a dipole correction. Each gas is one molecule in a box, at the same cutoff. Structures were converged on r²SCAN+rVV10's own forces, to 0.05 eV/Å, or at worst 0.1, unless a doubt says otherwise, by our optimiser, in which a learned potential only chooses the next point. Each energy is then a single point with a search for lower electronic states, magnetic ones included. The values in HSE06-D3(BJ), optB88-vdW and rev-vdW-DF2 are such single points on r²SCAN+rVV10's structures, and not those methods' own minima or saddles. VASP 6.6.1 repeated r²SCAN+rVV10's single points, with its own PAW datasets and a cutoff of 600 eV.", "search": "The structures were proposed by the potential PET-MAD (PET-MAD-S 1.6, learned from r²SCAN without spin), with D3(BJ) added. For binding, the whole precursor was dropped on the layer from up to 32 starts, and the lowest were briefly annealed with the layer. A reaction's own start counts as bound too, unless the potential's way in to it has a hump that would hinder it. A lower start behind such a hump is noted, or listed as a reaction if it binds by over 1.8 eV. Each search's energies count from the lowest, in DFT, of a few forms of the layer alone, among them any lower one that it had itself made. These reactions were searched, unless a note says otherwise: the sort that is fastest on the clean face and up to two others, at the roomiest places that the layer leaves, and the likeliest of a few sorts of attack on the inhibitor. For each, the precursor was lowered into the layer from up to 32 starts, held with its bonds half made, and annealed. The lowest structures were climbed to saddles, or scanned along those bonds. Where the top was low, the precursor was also drawn back out by stages, to look for a higher point on its way in. DFT then converged the best path's top and its products, but didn't follow the path between them. A saddle has a negative curvature in DFT along the reacting bonds, and may have soft unstable motions besides. Where none was reached, the top is a structure that springs held, without the springs' energy, which can lie above or below the true saddle. Where the way in has a top too, the values are for the one whose free energy at 500 K is estimated to be higher, and each rate takes whichever is higher by its own method and temperature. A second learned potential also annealed some of the best structures, and its structure is used where DFT found that clearly lower. A lower pose or path, or another reaction altogether, may exist.", "states": "All of these are r²SCAN+rVV10's, unless a key names another method. An atom's number is its place in the cell, and a bonded neighbour is any atom within about 1.3 times the sum of the covalent radii, which at a saddle can be a mere contact. Energies count from the surface before the step, with any arriving gas far away. A slab's gap and edges are those of the whole thin slab at its k-points, surface states and underside included, so they aren't the material's own. The dipole is the whole cell's, and is positive where its positive end is on top. The room above a site is the mean distance to the inhibitors' nearest heavy atom from points 1.5, 3 and 4.5 Å above it, each counted up to 6 Å.", "rates": "Rates are by transition-state theory, from each named method's energies on r²SCAN+rVV10's structures, with a value for each temperature. The spread is the range of the methods' logarithms. rev-vdW-DF2 and optB88-vdW are close kin, so their agreement shows little. Gases are ideal, with their translation, rigid rotation, symmetry number and spin. Estimated vibrations come from a rule of ours, which turns a gas's rigid motions into soft vibrations and is fitted to calculated ones, so their prefactors are only typical ones. On 919 calculated states, most of them outside that fit, it misses the free energy's thermal part by 12% on average (about 13-fold in a rate at 280 °C), and by far more with bulky ligands, so it's shifted to match a like calculated state where there is one. Every site is taken to cover 0.2 nm², to match the calculated one, to ignore its neighbours and to trap each molecule that strikes it while it's empty. Desorption follows from that by detailed balance. “At once” marks a constant over kT/h, about 10¹³ s⁻¹, where this theory fails and no spread is given. Tunnelling, other conformers and a weakly bound molecule's free gliding are left out, so the spread isn't the whole error. These are single steps on an ideal face, and not rates of growth."}, "known_errors": ["This method's transition states missed our check against measurements: r²SCAN+rVV10 put 18 of 19, mostly of small molecules on silicon and metals, lower against the gas than experiments do, and was off by 0.38 eV on average (76% of their mean size, or 3.7 decades in a rate at 250 °C), and rev-vdW-DF2 by 0.30 eV (59%). A second check judged r²SCAN+rVV10's mean errors by pass marks that we fixed beforehand. Its measurements are mostly of small molecules, and its desorptions mostly of weakly bound ones, near 200 K. The 55 free-energy barriers to desorption from metals were 22% off, mostly too high, which passes, but is no better than guessing one value for all (rev-vdW-DF2 was 30% off, mostly too low, and misses). Without Au and Ag r²SCAN+rVV10's error is 32%, which would miss. The 31 on bare oxides and graphite were 18% off, which passes (rev-vdW-DF2 was 29% off, and misses). The 20 prefactors of desorption were 1.5 decades off, mostly too high, which only just passes, but is no better than guessing one value for all. The 16 free-energy barriers to a first reaction on metals were 26% off, mostly too low, which misses (rev-vdW-DF2 was 26% off, mostly too low, and misses). The 14 free-energy barriers to a layer's decomposition on metals were 51% off, mostly too high, which misses, and is no better than guessing one value for all (rev-vdW-DF2 was 50% off, and misses). The worst was four times too high, in a perfect layer that left its fragments no free site, and 3 more layers gave no value. The 10 chances that a precursor reacts at a collision were 4.2 decades off, too high in 8, which misses, and is no better than guessing one value for all (rev-vdW-DF2 was 4.0 decades off, too high in 8, and misses). About half of those references are our estimates from the dose that saturates a face, whereas the calculation is for its best site. The 12 chances that H₂ or CH₄ reacts at a collision with a metal were 1.6 decades off, too high in 12, which passes (rev-vdW-DF2 was 1.0 decades off, too high in 10, and passes). The 43 full layers' densities were 27% off, which misses. On metals the outcome was right for 42 of 43 molecules that react on heating, and 18 of 27 that leave whole, which misses. Another 5 of its slowest cases hadn't ended. No rate was checked for a precursor of Mo, Ru or Hf, on a native oxide, or for any precursor on a layer.", "The layer is one packing in a small periodic cell, on an ideal slab, and a missing molecule repeats in every cell. A real layer has a range of gaps, and boundaries and dirt, and can spread aside to make room. A co-reactant can also change it, as by hydrolysing a silane's remaining ligands. So these numbers don't say whether a real film grows. No barrier in a layer has been checked against a measurement.", "Forty cases on layers were searched again, from another seed and with twice the effort. In r²SCAN+rVV10, 76 bound states moved by 0.06 eV on average (5% of the binding), and three were lower by 0.2 to 0.9 eV. 126 reactions' tops moved by 0.15 eV (13% of their mean distance from the gas's level): 12 were lower by 0.2 to 1.3 eV, and 14 higher by 0.2 to 1.0. So the fastest rate at 250 °C moved over a hundredfold on 17 of 75 faces. Both searches share their potentials and their rules for sites, and can miss the same path.", "Outside the rates, energies are electronic ones, extrapolated to no smearing, with no zero-point, thermal or entropy terms and no spin–orbit coupling. They hold for this slab and coverage, and the slab's size wasn't varied for this case.", "These are calculated steps on ideal slabs, and no forecast of whether or where a film grows, even where the methods agree. A rule that we built on such steps called 22 of 50 published cases of selective deposition rightly (44%), where always saying “no selectivity” gets 25.", "The fluorinated Al₂O₃ slab isn't in its lowest form. The values here count from the slab as it was prepared, unless they say otherwise."], "doubts": ["This is one patch of 1.1 nm² of one glass, whose sites differ from each other and from other patches'."], "on_the_full_layer": {"the_layer_alone": {"room_above_the_roomiest_site_Å": 5.3, "gap_eV": {"r²SCAN+rVV10": 4.61, "HSE06-D3(BJ)": 5.66}, "band_edges_from_the_vacuum_eV": {"r²SCAN+rVV10": {"highest_filled": -7.12, "lowest_empty": -2.51}, "HSE06-D3(BJ)": {"highest_filled": -8.0, "lowest_empty": -2.34}}, "dipole_e_Å": -0.51}, "binding": {"doubts": ["Some of these results are doubtful; see the notes after them."], "value": {"quantity": "adsorption energy of the whole precursor, which is negative where it binds", "eV": {"r²SCAN+rVV10": -1.04, "HSE06-D3(BJ)": -1.17, "optB88-vdW": -1.42, "rev-vdW-DF2": -0.99, "r²SCAN+rVV10 in VASP": -1.06}, "agreement": "The slab's 4 methods with dispersion agree on the sign, and span 0.43 eV, or 41% of r²SCAN+rVV10's value."}, "held_by": "no bond or hydrogen bond, going by distances", "shortest_distances_Å": {"its H to the face's F": 2.26}, "height_of_its_Ru_above_the_undisturbed_layer's_highest_heavy_atom_Å": -1.1, "bader_charge_of_the_bound_molecule_e": 0.03, "notes_on_the_results": {"doubts": ["The bound precursor comes within 2.7 Å of its periodic image, so its energy includes that contact."]}}, "reactions": [{"sort": "scission of its Ru–EtCp bond", "equation": "Ru(EtCp)₂ → Ru(EtCp)* + EtCp*", "outcome": "Its products didn't keep their bonds as DFT relaxed them."}], "not_searched": ["No attack on the inhibitor was searched, since none of the usual sorts suits it and this precursor."], "rates": {"celsius": [150, 250, 350], "gas_pressure_Pa": 10, "log10_collisions_with_a_site_per_second": [4.2, 4.1, 4.1], "the_whole_molecule": {"vibrations": "estimated", "entropy_of_adsorption_J_per_mol_K_at_250_C_and_1_bar": -198, "desorption": {"log10_prefactor_per_second_at_250_C": 18.2, "arrhenius_activation_energy_eV_at_250_C": {"r²SCAN+rVV10": 0.93, "rev-vdW-DF2": 0.87, "optB88-vdW": 1.31, "HSE06-D3(BJ)": 1.06}, "log10_rate_constant_per_second": {"r²SCAN+rVV10": [7.1, 9.3, 10.7], "rev-vdW-DF2": [7.8, 9.8, 11.2], "optB88-vdW": [2.6, 5.6, 7.6], "HSE06-D3(BJ)": [5.6, 8.0, 9.6], "spread": [5.2, 4.2, 3.6]}}, "log10_share_of_sites_taken_if_it_did_not_react": {"r²SCAN+rVV10": [-3.0, -5.2, -6.6], "rev-vdW-DF2": [-3.6, -5.7, -7.1], "optB88-vdW": [0.0, -1.5, -3.5], "HSE06-D3(BJ)": [-1.4, -3.9, -5.5], "spread": [3.6, 4.2, 3.6]}}}, "notes_on_the_results": {"doubts": ["No reaction with lasting products was found, which doesn't show that there is none."]}}, "run_times": ["annealing of the layer with the learned potential PET-MAD and D3(BJ) (125 atoms): 453 s on 16 vCPUs (AMD EPYC).", "search for the precursor's poses on the layer with the learned potential PET-MAD and D3(BJ) (158 atoms): 1,190 s on 16 vCPUs (AMD EPYC).", "search for the precursor's reaction in the layer with the learned potential PET-MAD and D3(BJ) (158 atoms): 4,317 s on 16 vCPUs (AMD EPYC).", "r²SCAN+rVV10 relaxation of a molecule in our DFT code, with the learned potential PET-MAD choosing the steps (33 atoms): 97 s on 16 vCPUs (AMD EPYC).", "r²SCAN+rVV10 single point of a molecule in our DFT code, with a search for lower electronic states (33 atoms): 42 s on 16 vCPUs (AMD EPYC).", "r²SCAN+rVV10 relaxation in our DFT code, with the learned potential PET-MAD choosing the steps, 7 runs (125 to 158 atoms): 43 to 340 s each on 16 vCPUs (AMD EPYC, Intel Xeon).", "anneals by molecular dynamics, and relaxations with a learned potential, and not DFT, 3 runs (158 atoms): 151 to 176 s each on one shared H100.", "r²SCAN+rVV10 single point in our DFT code, with a search for lower electronic states, 4 runs (125 to 158 atoms): 93 to 301 s each on 16 vCPUs (AMD EPYC, Intel Xeon).", "r²SCAN+rVV10 search for a saddle in our DFT code, with the learned potential PET-MAD choosing the steps, 2 runs (158 atoms): 424 to 634 s each on 16 vCPUs (Intel Xeon).", "rev-vdW-DF2 single point in our DFT code, with a search for lower electronic states (125 atoms): 182 s on 16 vCPUs (Intel Xeon).", "optB88-vdW single point in our DFT code, with a search for lower electronic states (125 atoms): 153 s on 16 vCPUs (Intel Xeon).", "HSE06-D3(BJ) single point in our DFT code, with a search for lower electronic states (125 atoms): 386 s on 16 vCPUs (Intel Xeon).", "rev-vdW-DF2 single point of a molecule in our DFT code, with a search for lower electronic states (33 atoms): 40 s on 16 vCPUs (AMD EPYC).", "optB88-vdW single point of a molecule in our DFT code, with a search for lower electronic states (33 atoms): 45 s on 16 vCPUs (AMD EPYC).", "HSE06-D3(BJ) single point of a molecule in our DFT code, with a search for lower electronic states (33 atoms): 14 s on one H100.", "rev-vdW-DF2 single points on 3 structures in our DFT code, with a search for lower electronic states (158 atoms): 468 s on 16 vCPUs (Intel Xeon).", "optB88-vdW single points on 3 structures in our DFT code, with a search for lower electronic states (158 atoms): 152 s on 16 vCPUs (AMD EPYC).", "HSE06-D3(BJ) single points on 3 structures in our DFT code, with a search for lower electronic states (158 atoms): 1,855 s on 16 vCPUs (Intel Xeon)."]}